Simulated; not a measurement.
{"what": "the O 1s and In 3d XPS lines at a defect", "defect": "interstitial H", "place": "0.1 Å into the amorphous HfO₂ from interface 2, the lower cation-terminated (001) face of InP under HfO₂", "stack": "HfO₂ on In-terminated InP(001)", "model": "The clean cell has 221 atoms and is 11.8 × 11.8 Å in the plane. It repeats 16 Å of InP and 12 Å of amorphous HfO₂, with no vacuum. The cell is a periodic stack of 16 Å of InP(001), at its own r²SCAN lattice in the plane, and 12 Å of amorphous HfO₂, of about 9.7 g/cm³. The channel's two faces have 36 In–O and 2 In–H bonds. Two of the crystal's own bonds beside them have opened. The film has just enough oxygen to close every shell. The learned potentials NEP89 and PET-MAD melted the film and cooled it over about 160 ps, with restraints that kept the faces' chosen bonds, the layers and a small dipole, and kept it from crystallising. It was chosen from several such quenches for a clean gap and a weak field in the channel, in r²SCAN. r²SCAN made and undid 24 defects in it, to let it settle, and relaxed its atoms and its period. A real interface has many local structures, and this is only one model.", "method": "XPS binding energies by ΔSCF in VASP 6.6.1, with plane waves to 420 eV and PAW potentials, in the screened hybrid HSE06, the meta-GGA r²SCAN and the GGA PBEsol, each self-consistent. A binding energy is the total energy with one core electron taken from one atom, less the ground state's, with the atoms held. The valence electrons relax about the hole. The hole is spherical and has no spin, and the other core electrons are frozen, so there are no multiplets, spin–orbit splittings, satellites or widths. The structures were relaxed beforehand in our DFT code's HSE06. The runs have the one k-point (¼, ¼, ¼). The electron leaves the cell, and the hole's periodic images are removed by this study's own solution of Komsa and Pasquarello's model, with the layers' calculated optical permittivities. That leaves a lone hole at its nearest interface, with the thick layer on each side going on for ever, and with any layer of under 8.5 Å between them as it is. No layer has free carriers. The defect has the lowest form that a search found near its site, from starts that were built by rule or proposed by learned potentials. It's named as it was built, and its bonds show what it became. Only a few of the added and near atoms have a hole. Most near ones were picked for a bond to an added atom or for the largest change of their potential in our DFT code, so they aren't typical. Each charge has the spin that a search for lower electronic states found in our DFT code, and keeps it with the hole. Of the charges that stayed at the defect, those given are up to three that HSE06 has lowest as the Fermi level crosses the gap of InP, with the one at its top, and the neutral one of a bare O vacancy. None under −4 was tried, and those over +4 only for some impurities and added protons. The defect's own images are removed by that model too, with static permittivities, and its cell is lined up with the clean stack at the far atoms. The PAW files are H, Hf_sv_GW, In_d, O and P_GW. VASP's warning from BRMIX comes once, as a charged cell's run starts from neutral atoms' densities, and is harmless there. Where mixing didn't settle, a run went on by direct minimisation, and any error from FEXCP is that first try's.", "known_errors": "Against measurements, this study's HSE06 values (r²SCAN's at metals) were off on average by 0.32 eV (28.4%) in 55 shifts of atoms at interfaces or defects (with the right sign in 50 of the 51 of 0.3 eV or more), 0.33 eV (12.1%) in 16 shifts between layers (with the right sign in 16 of the 16 of 0.3 eV or more) and 0.42 eV (42% of a typical shift of 1 eV) in 38 lines counted from another element's or from a metal's Fermi level. Our marks are 25% with nine right signs in ten for each of the first two groups, and 0.5 eV for the third. By those, the first misses. Without GeO₂'s values, whose miss led us to change Ge's PAW file, the first group was 0.29 eV (26.6%) off, and the first misses. 49 more measured values have no calculated one. A measured peak's assignment to a bonding is itself often inferred, and some were measured on another shell, as Ga's and Ge's 3d. Of the shifts in the first two groups, O's 12 were 0.50 eV (32.1%) off; In's 2 were 0.20 eV (41%) off, too small. As a test of the frozen core, HSE06's shifts between gas molecules were set against all-electron ΔSCF in PySCF: O 1s was, on average over 15 shifts, 0.02 eV (1%) off; In 3d was, in one shift, within 0.01 eV (1%). In r²SCAN, a cell of twice the area moved six shifts in three clean stacks by up to 0.04 eV (4% of a shift of 1 eV), and a 4 × 4 mesh of k-points by up to 0.01. A shift between two layers includes this model's interface dipole. Its error can only be judged from the band offsets, which have the functional's own error too. In our DFT code's HSE06 its barrier for holes from InP into amorphous HfO₂, as a mean over its interfaces, is 0.15 eV (8%) under one laboratory's measurement. Over this study's defects the size checks average 0.02, 0.03 and 0.07 eV at charges 0, ±1 and ±2 (about 9, 3 and 6% of the initial-state changes), though far-reaching forms have none. At ±3 and ±4, where few have one, the correction for the defect's images averages 0.4 eV (25%). No higher charge has one, so those are the least sure. ", "conventions": "A shift is positive where the binding energy is higher, and counts from a layer's mean line in the clean stack: O 1s from that of the amorphous HfO₂ and In 3d from that of the InP. A mean line is that of the layer's regular inner atoms, with their mean initial state and the mean screening of up to three of them. A shift's initial-state part is that of the core's Kohn–Sham level in the ground state, and its final-state part is the rest, which comes from how the hole is screened. Each binding energy is calculated as a difference from the same line in a gas, and put on an absolute scale by the measured O 1s at 539.9 eV in H₂O (as given in Huang, J. Chem. Theory Comput., 20, 7990, 2024). A shift uses no measured value. The valence edge of InP is its bulk's, at the layer's middle in the clean stack, in each functional's own bands, and a crystal's includes spin–orbit coupling. Its distance from this cell's last filled level is our DFT code's, with r²SCAN's for PBEsol. A measurement from the Fermi level is higher by that level's height over the edge. An IAO charge is an atom's charge in our DFT code's intrinsic atomic orbitals, in HSE06, without the hole. Atoms keep their numbers in the clean stack. A depth counts from the plane that divides two layers, which an interface's own atoms can lie on either side of. Interface 1 is the upper cation-terminated (001) face of InP under HfO₂. Interface 2 is the lower cation-terminated (001) face of InP under HfO₂. Added atoms follow the last. A change is an atom's binding energy with the defect, less its own in the clean stack. Places in Å count from the defect's centre, with z across the layers. A size check is what a cell of twice the area, relaxed again, would add to a line's initial-state part, going by the potential at that atom in our DFT code's HSE06. The values don't include it.", "mean_lines_of_the_clean_stack": [{"line": "In 3d", "layer": "InP", "inner_atoms": 32, "of_which_a_hole_counts_in_the_mean": 1, "shift_eV": "the zero", "In 3d binding energy from the valence edge of InP, less that of gaseous InCl₃ from the vacuum, eV": {"HSE06": -9.76, "r²SCAN": -9.5, "PBEsol": -9.24}, "standard_deviation_of_their_initial_state_shifts_in_PBEsol_eV": 0.05, "slope_of_the_layer's_initial_state_shifts_along_z_in_PBEsol_eV_per_nm": 0.04, "part of the line that is screening by the other layers, in the continuum model, eV": 0.02}, {"line": "O 1s", "layer": "amorphous HfO₂", "inner_atoms": 43, "of_which_a_hole_counts_in_the_mean": 3, "shift_eV": "the zero", "O 1s binding energy from the valence edge of InP, eV": {"HSE06": 529.05, "r²SCAN": 529.33, "PBEsol": 529.64}, "standard_deviation_of_their_initial_state_shifts_in_PBEsol_eV": 0.31, "slope_of_the_layer's_initial_state_shifts_along_z_in_PBEsol_eV_per_nm": -0.16, "part of the line that is screening by the other layers, in the continuum model, eV": -0.06}], "the_same_atoms_in_the_clean_stack": [{"atom": "O101", "place": "0.5 Å into the amorphous HfO₂ from interface 2", "bonds_angstrom": {"In3": 2.049, "In4": 2.117, "Hf185": 2.196}, "bond_angles_degrees": [107, 119, 133], "iao_charge": -0.84, "O 1s shift, eV": {"HSE06": -0.6, "r²SCAN": -0.56, "PBEsol": -0.56}, "parts_of_PBEsol's_shift_eV": {"initial_state": 0.01, "final_state": -0.57}}, {"atom": "In3", "place": "0.6 Å into the InP from interface 2", "bonds_angstrom": {"O101": 2.049, "O107": 2.086, "P16": 2.542, "P11": 2.604}, "iao_charge": 0.82, "In 3d shift, eV": {"HSE06": 0.03, "r²SCAN": 0.02, "PBEsol": -0.02}, "parts_of_PBEsol's_shift_eV": {"initial_state": -0.37, "final_state": 0.35}}], "with_the_defect": [{"charge": "+1", "net_spin_moment_mu_B": 0, "Fermi levels at which our DFT code's HSE06 has it lowest of the charges that stayed at the defect, in eV over the valence edge of InP where that layer comes nearest, in a gap of 1.32 eV": [0.0, 1.32], "place": "at interface 2", "new_bonds_angstrom": {"O101–H222": 0.97}, "atoms_with_a_hole": [{"atom": "O101", "which": "bonded to the added H", "place": "0.3 Å into the amorphous HfO₂ from interface 2", "bonds_angstrom": {"H222": 0.966, "In4": 2.303, "In3": 2.32, "Hf185": 2.505}, "iao_charge": -0.77, "O 1s shift, eV": {"HSE06": 1.66, "r²SCAN": 1.66, "PBEsol": 1.44}, "parts_of_PBEsol's_shift_eV": {"initial_state": 1.39, "final_state": 0.05}, "change_eV": {"HSE06": 2.26, "r²SCAN": 2.22, "PBEsol": 2.0}, "parts_of_PBEsol's_change_eV": {"initial_state": 1.37, "final_state": 0.63}, "size_check_eV": 0.01}, {"atom": "In3", "which": "2.6 Å from the defect's centre", "place": "0.8 Å into the InP from interface 2", "bonds_angstrom": {"O107": 2.057, "O101": 2.32, "P16": 2.516, "P11": 2.554}, "iao_charge": 0.74, "In 3d shift, eV": {"HSE06": 0.42, "r²SCAN": 0.38, "PBEsol": 0.29}, "parts_of_PBEsol's_shift_eV": {"initial_state": 0.01, "final_state": 0.28}, "change_eV": {"HSE06": 0.38, "r²SCAN": 0.36, "PBEsol": 0.31}, "parts_of_PBEsol's_change_eV": {"initial_state": 0.38, "final_state": -0.07}, "size_check_eV": 0.01}], "near_atoms_angstrom": {"H222": [0.0, 0.0, 0.0], "O101": [0.55, 0.73, -0.3], "In3": [-0.64, 2.41, 0.76], "In4": [2.63, -0.23, -0.06], "O104": [-1.46, -2.28, -0.42], "Hf185": [0.36, 0.67, -2.8], "P9": [1.11, -1.78, 2.03], "O165": [-1.5, 1.15, -2.23], "P16": [-2.08, 0.77, 2.01], "O158": [0.66, -1.47, -2.79], "In8": [-3.01, -1.11, 0.5], "O154": [2.39, 0.27, -2.2], "O108": [2.72, -2.15, -0.91], "In19": [-0.51, -0.58, 3.58], "In1": [-0.49, -3.47, 1.1], "Hf143": [-0.91, -2.72, -2.42], "O107": [-0.61, 3.68, -0.86]}, "PBEsol's initial-state changes of the near atoms' lines, with no hole, eV": {"O101 1s": 1.37, "In3 3d": 0.38, "In4 3d": 0.36, "O104 1s": 0.18, "Hf185 4f": 0.25, "P9 2p": 0.2, "O165 1s": 0.19, "P16 2p": 0.14, "O158 1s": 0.21, "In8 3d": 0.14, "O154 1s": 0.33, "O108 1s": 0.19, "In19 3d": 0.16, "In1 3d": 0.18, "Hf143 4f": 0.16, "O107 1s": 0.19}}], "agreement_of_the_functionals_on_the_changes": {"margin": 0.1, "all methods": {"on_each_atom's_sign": {"agree": 2, "disagree": 0}, "on_each_pair's_order": {"agree": 1, "disagree": 0}}, "r²SCAN against HSE06": {"on_each_atom's_sign": {"agree": 2, "disagree": 0}, "on_each_pair's_order": {"agree": 1, "disagree": 0}, "mean_difference": -0.03, "mean_absolute_difference_as_percent_of_the_mean_size": 2.3, "mean_absolute_difference_in_changes_between_atoms_as_percent_of_their_mean_size": 1.1}, "PBEsol against HSE06": {"on_each_atom's_sign": {"agree": 2, "disagree": 0}, "on_each_pair's_order": {"agree": 1, "disagree": 0}, "mean_difference": -0.165, "mean_absolute_difference_as_percent_of_the_mean_size": 12.5, "mean_absolute_difference_in_changes_between_atoms_as_percent_of_their_mean_size": 10.1}}, "median minutes for one hole on 32 CPUs, with each functional starting from the last one's orbitals": {"PBEsol": 9.7, "r²SCAN": 8.6, "HSE06": 45.9}, "run_times": ["single points of the ground state in VASP, in PBEsol, then r²SCAN, then HSE06, 2 runs (221 to 222 atoms): 5,307 to 6,482 s each on 32 vCPUs (Intel Xeon).", "single points with a core hole in VASP, in PBEsol, then r²SCAN, then HSE06, 8 runs (221 to 222 atoms): 2,689 to 5,300 s each on 32 vCPUs (AMD EPYC, Intel Xeon)."]}